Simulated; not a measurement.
{"formula": "YbRh2Ge2", "space_group": "I4/mmm", "property": "surface energy and work function", "of": {"face": "(0 0 1)", "terminations": ["Yb, with Ge at 1.28 Å beneath it as cut", "Ge, with 2 Rh at 1.30 Å beneath it as cut"]}, "method": {"name": "r²SCAN on a slab", "program": "dft", "known_error": "In our r²SCAN tests, work functions were 0.2 eV too low on average and up to 0.7 (37 faces of 16 crystals), and five elements' mean surface energies within 21% of measurement; compounds' are untested."}, "notes": ["The surface stress is rough: in our test on one face of a metal, it went from 0.8 to 1.9 N/m with the mesh and the thickness.", "The cut breaks 23.6 Yb–Ge (3.18 Å), 23.6 Yb–Rh (3.30 Å) and 5.9 Ge–Ge (2.56 Å) bonds per nm², for the two new faces together.", "The slab's two sides differ, so its energy and stress are their means, and any pair of numbers is in the order of the terminations.", "The slab is bare and stoichiometric. A learned potential (PET-OMat) chose its cut and starting positions, from which r²SCAN relaxed it, with its middle held. A reconstruction may have been missed, and no other thickness was tried.", "The values leave out spin–orbit coupling.", "The remaining notes are on the crystal's structure and ground state.", "r²SCAN binds trivalent Yb too weakly, by about 0.6 eV for each Yb atom beyond its usual error, and divalent YbCl₂ by 0.4, in our tests against measurement. It also puts Yb's filled 4f levels too high, which narrows the gap of a compound of divalent Yb or closes it."], "caution": "The crystal's structure or ground state is in some doubt; see the notes after the results.", "structure": {"cell": {"a": 4.118, "c": 10.319}, "sites": [["Yb", "2a", 0, 0, 0], ["Rh", "4d", 0, 0.5, 0.25], ["Ge", "4e", 0, 0, 0.3761]], "relaxed_in": "r²SCAN", "starting_structure": "a calculated one from the Materials Project", "slab": {"atoms": 15, "thickness_A": 15.5, "surface_cell": {"a": 4.12, "b": 4.12, "gamma": 90.0}}}, "values": {"mean_surface_energy_J_per_m2": 1.21, "work_function_eV": [2.64, 4.61], "mean_tensile_surface_stress_averaged_over_directions_N_per_m": 0.1, "outer_atoms_move_out_from_slab_middle_A": [{"Yb": -0.36}, {"Ge": -0.11}]}, "ground_state": {"method": "r²SCAN", "program": "dft", "energy_above_hull_meV_per_atom": 0, "magnetic_order": "none"}, "notes_on_the_results": {"notes": ["Another cut of this face gives 1.25 J/m².", "The remaining notes are on the crystal's structure and ground state.", "Spin–orbit coupling takes the ground state's density of states at the Fermi level from 0.49 to 1.03 per eV per atom. So large a change may come from a sharp peak, and is then unreliable."]}, "run_times": {"this_property": ["The learned potential PET-OMat, first guess at the structure, which DFT may not use (5 atoms): 7 s on 4 vCPUs (Intel Xeon).", "The learned potential PET-OMat, screening and relaxations of candidate slabs, 3 runs (at most 112 atoms): from 39 s (1 face) to 2.2 min (13 faces) on 16 vCPUs (Intel Xeon), summing to 3.7 min.", "r²SCAN relaxation in a fixed cell, 5 runs (cell with vacuum): from 25 s (15 atoms, 81 k-points, 5 steps) to 2.4 min (40 atoms, 36 k-points, 6 steps) on 16 vCPUs, summing to 6.2 min.", "r²SCAN single point, 4 runs: from 64 s (5 atoms, 2,548 k-points) to 2.0 min (15 atoms, 196 k-points, cell with vacuum) on 4 vCPUs (Intel Xeon), summing to 6.0 min.", "r²SCAN single point, 6 runs: from 15 s (10 atoms, 1,300 k-points) to 2.5 min (30 atoms, 98 k-points, cell with vacuum) on 16 vCPUs, summing to 7.5 min.", "Together these used 5.0 vCPU-hours.", "These runs were for 5 cuts of its faces together."]}}